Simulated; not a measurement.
{"formula": "Sc6Pt5Ge", "space_group": "P2/m", "property": "Bader charges", "method": {"name": "r²SCAN, with Bader's analysis of the density", "program": "our DFT code", "known_error": "In our tests on over 100 crystals, our DFT code's and VASP's mean charges of an element differed by 0.01 e in the median, and by about 0.3 e at most, in perchlorates, where our DFT code's match a calculation with all the electrons."}, "notes": ["Sites are numbered by element in the order of the structure's list, and are given only where an element's atoms differ by 0.05 e or more.", "A Bader charge is not an oxidation state: in a salt it's usually smaller, and in an alloy it also counts how the atoms share the space.", "Our own script averages the atoms' charges, and gives any maximum of the density on a bond between two like atoms of a non-metal or metalloid to those atoms.", "Electrons between the atoms, as in an electride, count as an atom's unless the density has a maximum there.", "The values leave out spin–orbit coupling."], "structure": {"cell": {"a": 4.743, "b": 6.448, "c": 7.374, "beta": 107.89}, "sites": [["Sc", "2i", 0, 0.2466, 0], ["Sc", "4o", 0.3115, 0.2486, 0.6609], ["Pt", "1d", 0.5, 0, 0], ["Pt", "2m", 0.1965, 0, 0.3339], ["Pt", "2n", 0.21, 0.5, 0.3198], ["Ge", "1e", 0.5, 0.5, 0]], "relaxed_in": "r²SCAN", "starting_structure": "a calculated one from the Alexandria database"}, "values": {"mean_charges_e": {"Sc": 1.65, "Pt": -1.75, "Ge": -1.15}, "charges_of_unlike_sites_e": {"Pt1": -1.77, "Pt2": -1.71, "Pt3": -1.77}, "mean_basin_volumes_Å3": {"Sc": 10.3, "Pt": 25.9, "Ge": 22.9}}, "ground_state": {"method": "r²SCAN", "program": "our DFT code", "energy_above_hull_meV_per_atom": 56, "magnetic_order": "none"}, "run_times": {"this_property": ["Our DFT code, r²SCAN single point with Bader charges (12 atoms, 440 k-points): 21 s on 16 vCPUs (AMD EPYC)."]}}